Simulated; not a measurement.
{"formula": "Tl3Sr2PaSe6", "space_group": "C2/m", "property": "effective masses", "method": {"name": "r²SCAN+rVV10 without spin–orbit coupling or phonons, as the bare bands' conductivity masses, averaged over each edge's carriers at 300 K", "program": "The DFT code and BoltzTraP2 26.3.1"}, "notes": ["A carrier's mass is the harmonic mean over directions.", "The distance to the next band is the least at one k-point, among the states within 0.1 eV of the edge.", "A density-of-states mass gives the effective density of states at 300 K, and can lie under the conductivity mass where a band isn't parabolic.", "Values are capped at 50 mₑ. A heavier mass is only rough, and the interpolation's noise can make it far too light.", "In reality an actinide's 5f bands are much changed by spin–orbit coupling and by correlation, which are left out, so the figures for any edge that is made of them are only a rough guide.", "Coordinates of k are in the reciprocal axes of the conventional cell.", "The remaining notes are on the crystal's structure and ground state.", "Few compounds of Pa have been made, so a missing competing phase is likelier than usual.", "The gap in r²SCAN+rVV10 is typically 20 to 30% too narrow, by our tests.", "With spin–orbit coupling a gap in r²SCAN+rVV10 is usually too narrow, so it needn't be nearer the real one than the gap without."], "caution": "Some of these results are doubtful; see the notes after them.", "values": {"electron_mass_mₑ": "over 50", "electron_masses_by_direction_mₑ": {"along b": 38, "at 4° from a": 44, "at 4° from the normal to the ab plane": "over 50"}, "electron_density_of_states_mass_mₑ": 18, "effective_density_of_conduction_states_at_300_K_per_cm3": 1.9e+21, "conduction_bottom_at": "zone-boundary point k = (0, 1, 0.5)", "distance_to_the_next_conduction_band_eV": 0.06, "hole_mass_mₑ": 0.6, "hole_masses_by_direction_mₑ": {"at 9° from the normal to the ab plane": 0.37, "at 9° from a": 0.84, "along b": 0.88}, "hole_density_of_states_mass_mₑ": 0.62, "effective_density_of_valence_states_at_300_K_per_cm3": 1.2e+19, "valence_top_at": "zone-boundary point k = (0, 0, 0.5)", "distance_to_the_next_valence_band_eV": 0.6}, "structure": {"cell": {"a": 7.555, "b": 13.004, "c": 7.952, "beta": 108.09}, "sites": [["Tl", "2a", 0, 0, 0], ["Tl", "4g", 0, 0.3299, 0], ["Sr", "4h", 0, 0.1657, 0.5], ["Pa", "2d", 0, 0.5, 0.5], ["Se", "4i", 0.2716, 0, 0.7206], ["Se", "8j", 0.2215, 0.3491, 0.7112]], "relaxed_in": "r²SCAN+rVV10", "starting_structure": "a calculated one from the Alexandria database"}, "ground_state": {"method": "r²SCAN+rVV10", "program": "dft", "energy_above_hull_meV_per_atom": 0, "magnetic_order": "none"}, "notes_on_the_results": {"notes": ["Electrons, whose edge lies at the zone-boundary point k = (0, 1, 0.5): 37.8 mₑ along b, 43.9 at 4° from a and 94 at 4° from the normal to the ab plane, with a harmonic mean of 50. Their density-of-states mass, with all bands and valleys, is 18.2 mₑ. At the edge's own wavevector, the next band lies 0.28 eV higher. Among the states within 0.1 eV of the edge, that vertical distance falls to about 0.06 eV.", "HSE06 puts the conduction bottom at zone-boundary point k = (0.5, 0.5, −0.5), so the electrons' masses may differ from these.", "With spin–orbit coupling the conduction bottom is at Γ, so the electrons' masses may differ from these."], "on_the_method": {"known_error": "We have no test on bands as narrow as its electrons', whose masses depend strongly on the functional, and whose real carriers often hop as small polarons."}}, "run_times": {"this_property": ["r²SCAN+rVV10 single point with band energies, 6 runs (12 atoms, 3×3×3 k-mesh): from 9 s (bands at 53 k-points) to 30 s (bands at 320 k-points) on 16 vCPUs, summing to 1.9 min.", "BoltzTraP2, band interpolation and Boltzmann transport (12 atoms, 8 bands, 589 irreducible k-points): 32 s on 4 vCPUs (Intel Xeon).", "Together these used 33 vCPU-minutes."]}}